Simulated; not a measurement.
{"subject": "A step of wet etching: the Zr–O bond of Zr(OH)₃–OZr(OH)₃, attacked in water by HF₂⁻, with no further water molecules", "context": "The cluster is a free molecule that stands for one site of ZrO₂, with no lattice to hold it. A metal starts with at most four neighbours here, fewer than it has in many solids, and so may react far more easily than its film. Its levels include its uptake of water, which is taken to be fast, so they aren't like for like with a nonmetal's. It can take up only the case's own few waters, which it shares with any second metal, so it may still have too few. The etchant is met in buffered and dilute HF. Clusters and etchants are crossed systematically, so this needn't be a workable etch, and one step's rate isn't a film's etch rate.", "cluster_smiles": "[OH][Zr]([OH])([OH])[O:2][Zr:1]([OH])([OH])[OH]", "etchant_smiles": "[F-:3].F", "numbered_atoms": "1 is the centre, 2 leaves it, and 3 or an atom like it attacks. Protons on N, O, S and halogens are free to move, so the names are of the starting forms.", "total_charge": -1, "method": {"search": "A learned potential (OrbMol-v2), with a correction for the solvent that we fitted to DFT, searched at random for the complexes, intermediates and saddles, with protons passing directly or by way of the other molecules. It kept only paths on which the named etchant breaks the named bond, though a water may bind the centre too, and which leave the cluster's other bonds whole. So an attack by another of the molecules, on another bond or on a capping group may be faster. It also left out structures with a further bridge to a metal, which can be much lower. Most of that search ran on a quicker network that we taught to copy the potential, which then refined the lowest. A second search tried more of the waters on each metal, and other ways of sharing them and their protons, at the minima and saddles of the likelier paths, and a third did so again at those that then seemed to decide the barrier. DFT converged those that seemed clearly lower, and ωB97M-V chose among them. B3LYP-D4 binds each of a metal's ligands about 10 kJ/mol more weakly than ωB97M-V. That, and its liking for H₃O⁺, were then allowed for in choosing those forms, the paths and the side wells. All structures are closed shells, so no path by way of radicals, or of the solid's own electrons and holes, was searched.", "structures_and_vibrations": "B3LYP-D4 in PySCF, in a C-PCM continuum of water with SMD's radii (but at least 2 Å for metals), then converged the lowest candidates, followed each saddle downhill to both its ends by relaxations in short steps, and gave the vibrations, by differences of its forces. Its basis is def2-SVP on H to F, and def2-TZVP on heavier atoms without the main groups' f functions, with diffuse functions on N, chalcogens and halogens. Every structure, vibration and energy here is from DFT or beyond. ", "energies": "Final energies are single points by PySCF, in the def2-TZVPD basis with density fitting, in SMD's continuum of water at 25 °C, with SMD18's radii for Br and I and at least 2 Å for each metal. Elements past Kr have def2's scalar-relativistic core potentials, and there is no other relativity, no spin–orbit coupling and no counterpoise correction. The second continuum is C-PCM, with 1.2 times the van der Waals radii (1.32 Å for H, and at least 2.4 Å for metals) and no surface tensions. The values in a vacuum are on the same structures. There most ions with two or more negative charges don't bind their last electrons, which only the basis holds in. CCSD(T) is a composite estimate of its basis limit in a vacuum, with ωB97M-V's solvation energy added: Hartree–Fock in quadruple zeta, MP2's correlation extrapolated from triple and quadruple zeta (both by PySCF), and Psi4's DLPNO-CCSD(T) less its local MP2 in triple zeta, with its normal cut-offs, but for a tight one on pairs and looser ones on triples. The bases are jun-cc-pV(n+d)Z for H, B to F and Al to Cl, cc-pwCVnZ for the d block, and aug-cc-pwCVnZ less its highest diffuse shell for the heavier p block, with core potentials from Cu on. The d block's outer cores and the heavier p block's d shells are correlated, and other cores are frozen. On 14 small reactions of ours, the local approximation was 0.014 eV (0.6% of their mean size) from canonical CCSD(T) on average, and at most 0.04 eV (3%), and bound every complex a little too weakly.", "charges_and_bond_orders": "Charges, Wiberg's bond orders (both in intrinsic atomic orbitals) and frontier levels are ωB97M-V's in SMD. Atoms are numbered by their lines in that point's own structure, and angles are in degrees.", "free_energies": "A free energy adds to each method's energy the zero-point and thermal terms of a rigid rotor and harmonic oscillator, with Grimme's free-rotor entropy for soft modes, at 1 mol/L. Each state is the lowest arrangement that was found for it, with no symmetry number or entropy of conformers, so values are for one bond. Changes of conformer and of hydrogen bonds, the moves of protons away from an intermediate's centre or within the reactants' and products' complexes, and a metal's uptake of water are all taken to be fast.", "barriers_and_rates": "The barrier is the largest rise in free energy along the path, from the separate reactants, their complex, or any intermediate that is reached before that rise's top. B3LYP-D4, with estimated thermal terms, judges which minima off the path are so reached. But where such a minimum seemed deep enough to raise the barrier, and its way in lay within about 30 kJ/mol of that top, ωB97M-V at 25 °C settles it for all methods. Every method's barrier is along the path that is lowest by ωB97M-V, which needn't be its own lowest. Rates are Eyring's, with no tunnelling or recrossing. The continuum is that of pure water at 25 °C at every temperature, which is a rough stand-in for a hot or concentrated bath, and its own entropy is counted in the energy. Bringing molecules together costs a gas's entropy here, so a barrier from the separate reactants probably grows too fast with temperature, by roughly 15 kJ/mol in 100 K, and these rates give no reliable activation energy."}, "known_errors": "These calculations missed their check against measurements, in every method. On 31 measured rates of molecules in water, ωB97M-V's barriers are 13 kJ/mol (17%) off on average, which is over a hundredfold in rate. It orders 49 of 53 clearly different pairs of molecules' rates rightly, but its differences are about as far off as the measured ones are large. Against 19 etch rates of Si, Ge and their compounds, each taken as one site's barrier, it's 27 kJ/mol (30%) off, and orders only 16 of 21 clear pairs rightly, so it doesn't predict selectivities. Its 22 activation energies are 30 kJ/mol (51%) too low on average. No molecule tested an oxidation, fluoride's attack on Si, or any bond of Si or Ge but Si–O, and nothing tested HfO₂, ZrO₂, a low-k film or any III–V compound but AlN. For metals, ωB97M-V's barriers are 15 kJ/mol (29%) too low on average for eight exchanges on dissolved Al and Ga. Against nine etch rates of metals' oxides they are 44 (54%) too low, and order only 8 of 14 clear pairs rightly. The continuum alone hydrates a small ion too weakly, so with few waters the separate reactants lie too high, by tens of kJ/mol where there are none, and the levels above them are too low. The barrier can still be much higher, with so little water to carry a proton or hydrate the group that leaves. In our own tests, three new searches in place of the one, with an earlier and less thorough way of following them up, moved 102 barriers by 4 kJ/mol (6%) on average, 13 of them by over 10, and by at most 26. Converging and vibrating the structures again in a triple-zeta basis on every atom moved 21 smaller cases' barriers by 1.2 kJ/mol (1.4%) on average, and by at most 4. The forces leave out the grid's response. Adding it, on a finer grid, moved 34 structures' free energies by 0.3 kJ/mol on average (0.4% of a typical barrier), and by at most 3.", "separate_reactants": {"about": "The zero of every level is the cluster alone at 1 mol/L, and the etchant together with its waters at 1 mol/L, each in the continuum. Its metal has taken up no more water there, so the other levels include any that it then binds.", "cluster": {"centre": "Zr6", "centre's_charge": 1.84, "centre's_neighbours": [{"atoms": "Zr6–O5", "group": "O(Zr), which leaves", "length_ang": 1.965, "bond_order": 0.93, "charge": -0.84, "hydrogen_bonds_accepted": 0}, {"atoms": "Zr6–O7", "group": "OH", "length_ang": 2.01, "bond_order": 0.8, "charge": -0.86, "hydrogen_bonds_accepted": 1, "angle_from_the_leaving_atom": 103}, {"atoms": "Zr6–O8", "group": "OH", "length_ang": 1.994, "bond_order": 0.86, "charge": -0.87, "hydrogen_bonds_accepted": 0, "angle_from_the_leaving_atom": 111}, {"atoms": "Zr6–O9", "group": "OH", "length_ang": 1.986, "bond_order": 0.89, "charge": -0.86, "hydrogen_bonds_accepted": 0, "angle_from_the_leaving_atom": 114}], "highest_filled_eV": -10.892, "lowest_empty_eV": 0.507}, "etchant_with_its_waters": {"molecules": "HF₂⁻", "highest_filled_eV": -11.583}}, "mechanism": "binding first: the metal takes a new group, beside its waters or in place of one, and the bond breaks afterwards", "lowest_path_found": [{"point": "the reactants' complex", "molecules": "Zr₂H₆O₇ + HF₂⁻", "free_energy_at_25_C_kJ_per_mol": {"ωB97M-V": 1.7, "PBE0-D3(BJ)": -0.2, "r²SCAN-D4": -6.8, "LC-ωPBE-D3(BJ)": 7.6, "ωB97M-V in C-PCM": -1.8}, "energy_without_thermal_terms_by_ωB97M-V_kJ_per_mol": -49.3, "centre": "Zr6", "centre's_charge": 1.81, "centre's_neighbours": [{"atoms": "Zr6–O5", "group": "O(Zr), which leaves", "length_ang": 1.972, "bond_order": 0.89, "charge": -0.85, "hydrogen_bonds_accepted": 0}, {"atoms": "Zr6–O7", "group": "OH", "length_ang": 1.996, "bond_order": 0.85, "charge": -0.9, "hydrogen_bonds_accepted": 0, "angle_from_the_leaving_atom": 108}, {"atoms": "Zr6–O8", "group": "OH", "length_ang": 1.988, "bond_order": 0.87, "charge": -0.89, "hydrogen_bonds_accepted": 0, "angle_from_the_leaving_atom": 108}, {"atoms": "Zr6–O9", "group": "OH", "length_ang": 1.998, "bond_order": 0.87, "charge": -0.86, "hydrogen_bonds_accepted": 0, "angle_from_the_leaving_atom": 114}]}, {"point": "saddle 1", "what": "Between the two ends of its descents, Zr6–F11 forms and H18 moves from F11 to F10.", "unstable_mode_per_cm": "83i", "that_mode_mostly_changes": ["Zr6–F11"], "free_energy_at_25_C_kJ_per_mol": {"ωB97M-V": 4.7, "PBE0-D3(BJ)": 6.6, "r²SCAN-D4": -3.4, "LC-ωPBE-D3(BJ)": 11.9, "ωB97M-V in C-PCM": -5.4}, "energy_without_thermal_terms_by_ωB97M-V_kJ_per_mol": -45.8, "centre": "Zr6", "centre's_charge": 1.79, "centre's_neighbours": [{"atoms": "Zr6–O5", "group": "O(Zr), which leaves", "length_ang": 1.964, "bond_order": 0.91, "charge": -0.85, "hydrogen_bonds_accepted": 0}, {"atoms": "Zr6–O7", "group": "OH", "length_ang": 1.991, "bond_order": 0.89, "charge": -0.85, "hydrogen_bonds_accepted": 0, "angle_from_the_leaving_atom": 111}, {"atoms": "Zr6–O8", "group": "OH", "length_ang": 2.012, "bond_order": 0.81, "charge": -0.9, "hydrogen_bonds_accepted": 0, "angle_from_the_leaving_atom": 111}, {"atoms": "Zr6–O9", "group": "OH", "length_ang": 1.992, "bond_order": 0.86, "charge": -0.89, "hydrogen_bonds_accepted": 0, "angle_from_the_leaving_atom": 110}, {"atoms": "Zr6–F11", "group": "FH", "length_ang": 3.114, "bond_order": 0.05, "charge": -0.6, "hydrogen_bonds_accepted": 0, "angle_from_the_leaving_atom": 77}], "other_changing_bonds": [{"atoms": "F10–H18", "length_ang": 1.256, "bond_order": 0.32}, {"atoms": "F11–H18", "length_ang": 1.056, "bond_order": 0.5}], "other_imaginary_modes_counted_as_real_per_cm": ["73i"]}, {"point": "intermediate 1", "what": "an intermediate with the bond whole, and a new group other than water on the metal", "molecules": "Zr₂H₇O₇F + F⁻", "free_energy_at_25_C_kJ_per_mol": {"ωB97M-V": -50.7, "PBE0-D3(BJ)": -42.5, "r²SCAN-D4": -56.5, "LC-ωPBE-D3(BJ)": -44.2, "ωB97M-V in C-PCM": -60.1}, "energy_without_thermal_terms_by_ωB97M-V_kJ_per_mol": -116.7, "centre": "Zr6", "centre's_charge": 1.8, "centre's_neighbours": [{"atoms": "Zr6–O5", "group": "O(Zr), which leaves", "length_ang": 1.979, "bond_order": 0.88, "charge": -0.85, "hydrogen_bonds_accepted": 0}, {"atoms": "Zr6–O7", "group": "OH", "length_ang": 2.004, "bond_order": 0.83, "charge": -0.91, "hydrogen_bonds_accepted": 0, "angle_from_the_leaving_atom": 115}, {"atoms": "Zr6–O8", "group": "OH", "length_ang": 2.015, "bond_order": 0.81, "charge": -0.89, "hydrogen_bonds_accepted": 0, "angle_from_the_leaving_atom": 115}, {"atoms": "Zr6–O9", "group": "OH₂", "length_ang": 2.318, "bond_order": 0.31, "charge": -0.74, "hydrogen_bonds_accepted": 0, "angle_from_the_leaving_atom": 87}, {"atoms": "Zr6–F10", "group": "F", "length_ang": 2.001, "bond_order": 0.67, "charge": -0.59, "hydrogen_bonds_accepted": 0, "angle_from_the_leaving_atom": 99}]}, {"point": "saddle 2", "what": "Between the two ends of its descents, Zr6–F11 forms.", "unstable_mode_per_cm": "93i", "that_mode_mostly_changes": ["Zr6–F11"], "free_energy_at_25_C_kJ_per_mol": {"ωB97M-V": -35.3, "PBE0-D3(BJ)": -25.7, "r²SCAN-D4": -39.4, "LC-ωPBE-D3(BJ)": -29.1, "ωB97M-V in C-PCM": -57.8}, "energy_without_thermal_terms_by_ωB97M-V_kJ_per_mol": -92.3, "centre": "Zr6", "centre's_charge": 1.84, "centre's_neighbours": [{"atoms": "Zr6–O5", "group": "O(Zr), which leaves", "length_ang": 1.94, "bond_order": 0.98, "charge": -0.85, "hydrogen_bonds_accepted": 0}, {"atoms": "Zr6–O7", "group": "OH", "length_ang": 1.986, "bond_order": 0.89, "charge": -0.86, "hydrogen_bonds_accepted": 0, "angle_from_the_leaving_atom": 110}, {"atoms": "Zr6–O9", "group": "OH", "length_ang": 1.988, "bond_order": 0.87, "charge": -0.91, "hydrogen_bonds_accepted": 0, "angle_from_the_leaving_atom": 110}, {"atoms": "Zr6–F10", "group": "F", "length_ang": 1.984, "bond_order": 0.68, "charge": -0.59, "hydrogen_bonds_accepted": 0, "angle_from_the_leaving_atom": 109}, {"atoms": "Zr6–F11", "group": "F", "length_ang": 3.161, "bond_order": 0.05, "charge": -0.73, "hydrogen_bonds_accepted": 2, "angle_from_the_leaving_atom": 81}]}, {"point": "intermediate 2", "what": "an intermediate with the bond whole, and a new group other than water on the metal", "molecules": "Zr₂H₇O₇F₂⁻", "free_energy_at_25_C_kJ_per_mol": {"ωB97M-V": -111.2, "PBE0-D3(BJ)": -92.4, "r²SCAN-D4": -109.6, "LC-ωPBE-D3(BJ)": -102.3, "ωB97M-V in C-PCM": -146.3}, "energy_without_thermal_terms_by_ωB97M-V_kJ_per_mol": -168.6, "centre": "Zr6", "centre's_charge": 1.82, "centre's_neighbours": [{"atoms": "Zr6–O5", "group": "O(Zr), which leaves", "length_ang": 1.971, "bond_order": 0.89, "charge": -0.86, "hydrogen_bonds_accepted": 0}, {"atoms": "Zr6–O7", "group": "OH", "length_ang": 2.032, "bond_order": 0.77, "charge": -0.92, "hydrogen_bonds_accepted": 0, "angle_from_the_leaving_atom": 114}, {"atoms": "Zr6–O9", "group": "OH", "length_ang": 2.095, "bond_order": 0.61, "charge": -0.88, "hydrogen_bonds_accepted": 1, "angle_from_the_leaving_atom": 92}, {"atoms": "Zr6–F10", "group": "F", "length_ang": 2.035, "bond_order": 0.6, "charge": -0.63, "hydrogen_bonds_accepted": 0, "angle_from_the_leaving_atom": 96}, {"atoms": "Zr6–F11", "group": "F", "length_ang": 2.015, "bond_order": 0.62, "charge": -0.62, "hydrogen_bonds_accepted": 0, "angle_from_the_leaving_atom": 121}], "imaginary_modes_counted_as_real_per_cm": ["13i"]}, {"point": "saddle 3", "what": "Between the two ends of its descents, H16 moves from O8 to O5.", "unstable_mode_per_cm": "1207i", "that_mode_mostly_changes": ["O8–H16", "O5–H16"], "free_energy_at_25_C_kJ_per_mol": {"ωB97M-V": -42.9, "PBE0-D3(BJ)": -27.7, "r²SCAN-D4": -48.1, "LC-ωPBE-D3(BJ)": -36.1, "ωB97M-V in C-PCM": -73.0}, "energy_without_thermal_terms_by_ωB97M-V_kJ_per_mol": -97.0, "centre": "Zr6", "centre's_charge": 1.8, "centre's_neighbours": [{"atoms": "Zr6–O5", "group": "OH(Zr), which leaves", "length_ang": 2.329, "bond_order": 0.32, "charge": -0.87, "hydrogen_bonds_accepted": 0}, {"atoms": "Zr6–O7", "group": "OH", "length_ang": 2.047, "bond_order": 0.73, "charge": -0.87, "hydrogen_bonds_accepted": 1, "angle_from_the_leaving_atom": 92}, {"atoms": "Zr6–O8", "group": "OH", "length_ang": 2.284, "bond_order": 0.36, "charge": -0.87, "hydrogen_bonds_accepted": 1, "angle_from_the_leaving_atom": 61}, {"atoms": "Zr6–O9", "group": "OH", "length_ang": 2.011, "bond_order": 0.84, "charge": -0.87, "hydrogen_bonds_accepted": 0, "angle_from_the_leaving_atom": 160}, {"atoms": "Zr6–F10", "group": "F", "length_ang": 2.019, "bond_order": 0.61, "charge": -0.62, "hydrogen_bonds_accepted": 0, "angle_from_the_leaving_atom": 87}, {"atoms": "Zr6–F11", "group": "F", "length_ang": 2.015, "bond_order": 0.63, "charge": -0.61, "hydrogen_bonds_accepted": 0, "angle_from_the_leaving_atom": 89}], "other_changing_bonds": [{"atoms": "O5–H16", "length_ang": 1.187, "bond_order": 0.43}, {"atoms": "O8–H16", "length_ang": 1.248, "bond_order": 0.38}]}, {"point": "intermediate 3", "what": "an intermediate with the bond whole, and a new group other than water on the metal", "molecules": "Zr₂H₇O₇F₂⁻", "free_energy_at_25_C_kJ_per_mol": {"ωB97M-V": -103.5, "PBE0-D3(BJ)": -81.6, "r²SCAN-D4": -99.2, "LC-ωPBE-D3(BJ)": -94.2, "ωB97M-V in C-PCM": -136.2}, "energy_without_thermal_terms_by_ωB97M-V_kJ_per_mol": -168.3, "centre": "Zr6", "centre's_charge": 1.85, "centre's_neighbours": [{"atoms": "Zr6–O5", "group": "OH(Zr), which leaves", "length_ang": 2.174, "bond_order": 0.46, "charge": -0.84, "hydrogen_bonds_accepted": 0}, {"atoms": "Zr6–O7", "group": "OH", "length_ang": 1.994, "bond_order": 0.85, "charge": -0.91, "hydrogen_bonds_accepted": 0, "angle_from_the_leaving_atom": 88}, {"atoms": "Zr6–O9", "group": "OH", "length_ang": 1.993, "bond_order": 0.85, "charge": -0.91, "hydrogen_bonds_accepted": 0, "angle_from_the_leaving_atom": 89}, {"atoms": "Zr6–F10", "group": "F", "length_ang": 2.012, "bond_order": 0.65, "charge": -0.6, "hydrogen_bonds_accepted": 0, "angle_from_the_leaving_atom": 174}, {"atoms": "Zr6–F11", "group": "F", "length_ang": 2.011, "bond_order": 0.62, "charge": -0.61, "hydrogen_bonds_accepted": 0, "angle_from_the_leaving_atom": 84}], "imaginary_modes_counted_as_real_per_cm": ["90i"]}, {"point": "saddle 4", "what": "Between the two ends of its descents, Zr6–O5 breaks.", "unstable_mode_per_cm": "125i", "that_mode_mostly_changes": ["O5–Zr6"], "free_energy_at_25_C_kJ_per_mol": {"ωB97M-V": -52.9, "PBE0-D3(BJ)": -36.2, "r²SCAN-D4": -53.9, "LC-ωPBE-D3(BJ)": -43.1, "ωB97M-V in C-PCM": -70.1}, "energy_without_thermal_terms_by_ωB97M-V_kJ_per_mol": -115.3, "centre": "Zr6", "centre's_charge": 1.81, "centre's_neighbours": [{"atoms": "Zr6–O5", "group": "OH(Zr), which leaves", "length_ang": 3.087, "bond_order": 0.07, "charge": -0.86, "hydrogen_bonds_accepted": 0}, {"atoms": "Zr6–O7", "group": "OH", "length_ang": 1.992, "bond_order": 0.88, "charge": -0.85, "hydrogen_bonds_accepted": 0, "angle_from_the_leaving_atom": 167}, {"atoms": "Zr6–O8", "group": "OH", "length_ang": 2.066, "bond_order": 0.68, "charge": -0.88, "hydrogen_bonds_accepted": 1, "angle_from_the_leaving_atom": 88}, {"atoms": "Zr6–O9", "group": "OH", "length_ang": 2.066, "bond_order": 0.67, "charge": -0.89, "hydrogen_bonds_accepted": 1, "angle_from_the_leaving_atom": 82}, {"atoms": "Zr6–F10", "group": "F", "length_ang": 2.029, "bond_order": 0.61, "charge": -0.62, "hydrogen_bonds_accepted": 0, "angle_from_the_leaving_atom": 76}, {"atoms": "Zr6–F11", "group": "F", "length_ang": 2.027, "bond_order": 0.59, "charge": -0.61, "hydrogen_bonds_accepted": 1, "angle_from_the_leaving_atom": 62}]}, {"point": "the products' complex", "molecules": "ZrH₃O₃F₂⁻ + ZrH₄O₄", "free_energy_at_25_C_kJ_per_mol": {"ωB97M-V": -65.4, "PBE0-D3(BJ)": -54.8, "r²SCAN-D4": -67.1, "LC-ωPBE-D3(BJ)": -57.8, "ωB97M-V in C-PCM": -78.1}, "energy_without_thermal_terms_by_ωB97M-V_kJ_per_mol": -123.8, "centre": "Zr6", "centre's_charge": 1.85, "centre's_neighbours": [{"atoms": "Zr6–O5", "group": "OH(Zr), which leaves", "length_ang": 4.073, "bond_order": 0, "charge": -0.9, "hydrogen_bonds_accepted": 0}, {"atoms": "Zr6–O7", "group": "OH", "length_ang": 2.014, "bond_order": 0.82, "charge": -0.89, "hydrogen_bonds_accepted": 0}, {"atoms": "Zr6–O8", "group": "OH", "length_ang": 2.04, "bond_order": 0.73, "charge": -0.87, "hydrogen_bonds_accepted": 1}, {"atoms": "Zr6–O9", "group": "OH", "length_ang": 2.037, "bond_order": 0.73, "charge": -0.87, "hydrogen_bonds_accepted": 1}, {"atoms": "Zr6–F10", "group": "F", "length_ang": 2.017, "bond_order": 0.62, "charge": -0.62, "hydrogen_bonds_accepted": 0}, {"atoms": "Zr6–F11", "group": "F", "length_ang": 2.042, "bond_order": 0.57, "charge": -0.6, "hydrogen_bonds_accepted": 1}]}], "barrier": {"at_25_C_kJ_per_mol": {"ωB97M-V": 68.3, "PBE0-D3(BJ)": 64.7, "r²SCAN-D4": 61.5, "LC-ωPBE-D3(BJ)": 66.2, "ωB97M-V in C-PCM": 76.2}, "range_over_the_methods_kJ_per_mol": 14.7, "that_range_as_percent_of_ωB97M-V's_barrier": 22, "by_ωB97M-V_it_runs": "from intermediate 2 to saddle 3", "its_parts_by_ωB97M-V_kJ_per_mol": {"energy_in_a_vacuum": 64.0, "the_continuum": 7.6, "zero_point_energy": -5.6, "thermal_enthalpy": -2.2, "minus_T_times_entropy": 4.6}, "the_same_rise_by_the_structures'_B3LYP-D4_kJ_per_mol": 70.6}, "rates": [{"celsius": 25, "barrier_by_ωB97M-V_kJ_per_mol": 68.3, "log10_of_the_rate_per_second_with_1_mol_per_L_of_etchant": {"ωB97M-V": 0.8, "PBE0-D3(BJ)": 1.5, "r²SCAN-D4": 2.0, "LC-ωPBE-D3(BJ)": 1.2, "ωB97M-V in C-PCM": -0.6}}, {"celsius": 80, "barrier_by_ωB97M-V_kJ_per_mol": 69.2, "log10_of_the_rate_per_second_with_1_mol_per_L_of_etchant": {"ωB97M-V": 2.6, "PBE0-D3(BJ)": 3.2, "r²SCAN-D4": 3.6, "LC-ωPBE-D3(BJ)": 2.9, "ωB97M-V in C-PCM": 1.4}}], "net_reaction": {"about": "That bond's reaction with the neutral reagent, between separate molecules in the continuum with no explicit water, each at 1 mol/L but for water, which is pure. Against eight measured equilibria, ωB97M-V's net reactions are 28 kJ/mol (109%) too favourable for the four in which HF replaces a borate's OH, and 6 (47%) off on average for the rest. Against the NBS tables (Wagman et al., J. Phys. Chem. Ref. Data 11, Suppl. 2, 1982), ωB97M-V in SMD hydrates a lone HF 14 kJ/mol (43%) too weakly, and a water 4 kJ/mol (16%) too strongly, which by itself makes the side with HF too high.", "smiles": "F + [OH][Zr]([OH])([OH])[O][Zr]([OH])([OH])[OH] >> [OH][Zr]([OH])([OH])[F] + [OH][Zr]([OH])([OH])[OH]", "free_energy_at_25_C_kJ_per_mol": {"ωB97M-V": -51.7, "PBE0-D3(BJ)": -47.3, "r²SCAN-D4": -50.2, "LC-ωPBE-D3(BJ)": -54.2, "CCSD(T)": -39.8, "ωB97M-V in C-PCM": -50.4}, "energy_without_thermal_terms_by_ωB97M-V_kJ_per_mol": -27.8}, "other_saddles_or_held_points": {"about": "These are the structures' own B3LYP-D4 energies, with no thermal terms, above the reactants' complex. None is on the paths above.", "list": [{"between": ["the products' complex", "intermediate 2"], "is_a_saddle": true, "energy_kJ_per_mol": -25.2, "changing_bonds_ang": ["O–Zr 3.11"]}]}, "starts_in_the_search": 9360, "series": ["M(OH)₃–OM(OH)₃, in which what changes is the element M", "Zr(OH)₃–OZr(OH)₃ with each etchant"], "structures_ang": {"the separate cluster": ["O -2.193 0.197 0.410", "Zr -0.830 1.626 0.613", "O -0.705 2.315 2.484", "O -1.152 3.175 -0.607", "O 0.803 0.642 0.095", "Zr 1.154 -1.198 -0.498", "O -0.678 -2.026 -0.481", "O 2.355 -2.143 0.782", "O 2.017 -1.304 -2.283", "H -1.859 -0.671 0.086", "H -0.730 1.782 3.292", "H -1.416 3.128 -1.537", "H -1.011 -2.685 -1.108", "H 2.250 -2.194 1.743", "H 1.997 -0.644 -2.992"], "the reactants' complex": ["O 1.194 -1.955 -2.819", "Zr 1.540 -0.969 -1.111", "O 3.333 -1.563 -0.444", "O 1.450 0.977 -1.363", "O 0.162 -1.480 0.206", "Zr -1.472 -0.703 0.989", "O -0.952 0.347 2.605", "O -2.219 0.588 -0.325", "O -2.860 -2.060 1.462", "F -0.437 2.644 -0.498", "F 0.003 2.826 1.760", "H 0.742 -1.603 -3.599", "H 3.955 -1.024 0.065", "H 0.764 1.622 -1.066", "H -0.572 1.238 2.453", "H -1.664 1.382 -0.504", "H -2.766 -3.024 1.471", "H -0.199 2.756 0.718"], "saddle 1": ["O 1.281 -1.887 -2.805", "Zr 1.484 -0.628 -1.263", "O 3.368 -0.813 -0.612", "O 1.048 1.221 -1.779", "O 0.270 -1.167 0.196", "Zr -1.432 -0.704 1.059", "O -2.721 -2.217 0.940", "O -1.182 -0.336 3.020", "O -2.279 0.816 0.090", "F -0.403 2.791 -0.182", "F 0.360 1.751 1.734", "H 0.707 -1.751 -3.573", "H 3.886 -0.130 -0.162", "H 0.508 1.858 -1.250", "H -2.555 -3.109 0.600", "H -0.630 0.434 3.232", "H -1.739 1.611 -0.114", "H 0.028 2.260 0.871"], "intermediate 1": ["O 2.830 -2.590 -0.320", "Zr 1.084 -1.609 -0.355", "O -0.034 -2.186 -1.917", "O 0.159 -1.987 1.341", "O 1.362 0.333 -0.560", "Zr 0.338 1.921 0.029", "O -0.322 1.862 1.920", "O -0.430 3.034 -1.465", "O -1.574 0.638 -0.232", "F 1.877 3.139 0.418", "F -1.816 -0.416 2.012", "H 3.540 -2.511 -0.973", "H -0.835 -2.727 -1.875", "H -0.599 -1.424 1.667", "H -0.866 1.083 2.182", "H -1.353 3.313 -1.541", "H -1.589 -0.001 -0.962", "H -1.770 0.127 0.631"], "saddle 2": ["O 1.703 1.145 0.485", "Zr 1.172 -1.033 0.031", "O 1.641 -0.512 -1.871", "O 2.713 -1.489 1.250", "O -0.620 -0.446 0.702", "Zr -2.189 0.667 0.456", "O -3.798 -0.480 0.246", "O 0.698 -2.947 -0.374", "O -2.025 1.723 -1.220", "F -2.409 1.833 2.046", "F 0.048 2.822 -0.128", "H 1.015 1.885 0.216", "H 1.616 -1.181 -2.570", "H 2.986 -0.941 1.999", "H -3.872 -1.432 0.403", "H 2.584 1.461 0.235", "H -1.215 2.281 -1.073", "H -0.047 -3.356 -0.834"], "intermediate 2": ["O -2.381 0.726 -2.277", "Zr -1.151 0.971 -0.711", "O -0.122 2.546 -1.497", "O -2.617 1.253 0.663", "O -0.287 -0.810 -0.701", "Zr 0.786 -2.141 0.278", "O 2.668 -2.393 -0.446", "O 0.267 1.503 1.046", "O 1.434 -0.694 1.648", "F 0.234 -3.735 -0.861", "F 0.015 -3.153 1.841", "H -2.937 1.324 -2.793", "H -0.359 2.869 -2.378", "H -2.407 1.496 1.576", "H 3.368 -1.795 -0.148", "H 0.923 2.191 0.858", "H 1.784 -0.835 2.538", "H 0.784 0.678 1.361"], "saddle 3": ["O -2.054 3.014 0.030", "Zr -0.554 2.003 -0.827", "O -0.539 2.470 -2.777", "O 1.200 2.322 0.044", "O -0.767 0.066 -0.585", "Zr 0.533 -1.508 0.535", "O 2.127 -0.230 0.643", "O -1.603 -2.049 -0.065", "O 1.040 -3.228 1.446", "F -0.215 -0.735 2.243", "F 1.081 -2.255 -1.255", "H -2.118 3.254 0.966", "H 0.143 2.212 -3.413", "H 1.652 1.487 0.327", "H 2.927 -0.354 0.109", "H -1.487 -0.866 -0.443", "H 0.882 -3.473 2.368", "H -2.247 -2.130 0.655"], "intermediate 3": ["O -0.139 2.670 1.136", "Zr -0.754 0.753 0.868", "O -1.825 0.271 -0.811", "O 0.199 -0.753 1.877", "O 0.985 0.654 -0.475", "Zr 1.638 -1.051 -1.656", "O 1.710 -2.111 0.031", "O -2.308 0.856 2.078", "O -0.162 -1.081 -2.513", "F 2.415 -2.505 -2.808", "F 3.117 0.178 -2.242", "H 1.510 1.464 -0.542", "H -2.764 0.047 -0.738", "H -0.259 -1.218 2.592", "H 1.199 -1.731 0.789", "H -0.630 3.249 1.736", "H -0.872 -0.623 -1.996", "H -3.059 0.929 2.674"], "saddle 4": ["O -2.152 -1.202 0.723", "Zr -0.488 -1.139 1.810", "O -0.683 -2.284 3.435", "O -0.143 0.741 2.336", "O 0.977 -1.577 0.527", "Zr 0.648 0.656 -1.579", "O 0.706 1.830 -3.188", "O -1.373 0.666 -1.150", "O 0.897 1.865 0.078", "F 2.646 0.303 -1.550", "F 0.387 -1.258 -2.190", "H -2.061 -0.575 -0.039", "H -0.397 -3.199 3.569", "H 0.226 1.276 1.583", "H -0.070 2.275 -3.559", "H 0.852 -2.009 -0.334", "H 1.793 2.169 0.284", "H -1.765 1.459 -0.755"], "the products' complex": ["O -0.844 2.825 -3.344", "Zr -0.375 1.598 -1.834", "O 1.596 1.590 -1.518", "O -1.228 2.032 -0.104", "O -0.867 -0.271 -2.284", "Zr 0.450 -1.287 1.434", "O 1.831 -2.165 2.608", "O -0.051 -2.076 -0.380", "O -0.428 0.466 1.989", "F -1.007 -2.359 2.327", "F 1.939 -0.234 0.515", "H -1.411 3.608 -3.286", "H 1.888 0.979 -0.808", "H -0.995 1.508 0.705", "H 1.611 -2.846 3.260", "H -0.609 -0.978 -1.639", "H -0.968 0.525 2.791", "H -0.533 -2.915 -0.432"]}, "run_times": ["search by a learned potential (OrbMol-v2) plus a model of solvation, 5 runs (3 to 18 atoms): 32 to 1,921 s each on 16 vCPUs (AMD EPYC, Intel Xeon).", "convergence of saddles, with the descents to their ends, by B3LYP-D4 in C-PCM water, in PySCF, 8 runs (18 atoms): 454 to 931 s each on 8 vCPUs (AMD EPYC, Intel Xeon).", "relaxation of the lowest candidates by B3LYP-D4 in C-PCM water, in PySCF, 9 runs (15 to 18 atoms): 127 to 941 s each on 8 vCPUs (AMD EPYC, Intel Xeon).", "vibrations by B3LYP-D4 in C-PCM water, in PySCF, 12 runs (15 to 18 atoms): 340 to 662 s each on 16 vCPUs (AMD EPYC, Intel Xeon).", "def2-TZVPD single points in PySCF, in four functionals in SMD water, and in ωB97M-V also in C-PCM and a vacuum, 19 runs (2 to 18 atoms): 11 to 1,003 s each on 4 vCPUs (AMD EPYC, Intel Xeon).", "search by a learned potential (OrbMol-v2) plus a model of solvation, 4 runs (2 to 9 atoms): 11 to 240 s each on 4 vCPUs (AMD EPYC).", "relaxation of the lowest candidates by B3LYP-D4 in C-PCM water, in PySCF, 5 runs (2 to 9 atoms): 12 to 136 s each on 4 vCPUs (AMD EPYC).", "vibrations by B3LYP-D4 in C-PCM water, in PySCF, 4 runs (2 to 9 atoms): 6 to 133 s each on 4 vCPUs (AMD EPYC)."]}